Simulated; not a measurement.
{"formula": "Na3SbO4", "space_group": "P2/c", "property": "electric field gradients and quadrupole couplings", "method": {"name": "r²SCAN", "program": "dft", "known_error": "In our tests on 74 crystals, 83 quadrupole couplings of various elements lay typically 10% from the measured ones, and within 25% four times in five, though small ones can be far off."}, "notes": ["The gradients are for atoms at rest. Vzz is the tensor's principal value of largest size. A coupling is the size of eQVzz/h, for the isotope's tabulated quadrupole moment Q (Stone, IAEA, INDC(NDS)-0833, 2021). A site's number counts its element's sites in the structure's order.", "Spin–orbit coupling is left out, which can move the gradients at and beside Sb. In our tests it moved some heavy elements' by next to nothing, and Bi's in Bi₂Se₃ by over half.", "The remaining notes are on the crystal's structure and ground state.", "The gap in r²SCAN is typically 20 to 30% too narrow, by our tests."], "caution": "Some of these results are doubtful; see the notes after them.", "structure": {"cell": {"a": 5.772, "b": 6.566, "c": 5.427, "beta": 109.46}, "sites": [["Na", "2e", 0, 0.1018, 0.25], ["Na", "2e", 0, 0.6249, 0.25], ["Na", "2f", 0.5, 0.8851, 0.25], ["Sb", "2f", 0.5, 0.3684, 0.25], ["O", "4g", 0.2723, 0.1667, 0.0409], ["O", "4g", 0.3036, 0.4032, 0.5009]], "relaxed_in": "r²SCAN", "starting_structure": "a measured one from the Crystallography Open Database"}, "values": {"sites": {"Na1": {"Vzz_1e21_V_per_m2": -2.55, "asymmetry": 0.17, "isotope": "23Na", "quadrupole_coupling_size_MHz": 6.41, "highest_NQR_line_MHz": 3.22}, "Na2": {"Vzz_1e21_V_per_m2": -1.92, "asymmetry": 0.98, "isotope": "23Na", "quadrupole_coupling_size_MHz": 4.83, "highest_NQR_line_MHz": 2.77}, "Na3": {"Vzz_1e21_V_per_m2": -0.95, "asymmetry": 0.95, "isotope": "23Na", "quadrupole_coupling_size_MHz": 2.39, "highest_NQR_line_MHz": 1.36}, "Sb": {"Vzz_1e21_V_per_m2": 8.72, "asymmetry": 0.5, "Vzz_axis": "towards a neighbouring O", "isotope": "121Sb", "quadrupole_coupling_size_MHz": 114, "highest_NQR_line_MHz": 32.9}, "O1": {"Vzz_1e21_V_per_m2": 10.8, "asymmetry": 0.13, "isotope": "17O", "quadrupole_coupling_size_MHz": 6.67, "highest_NQR_line_MHz": 1.99}, "O2": {"Vzz_1e21_V_per_m2": -8.33, "asymmetry": 0.94, "isotope": "17O", "quadrupole_coupling_size_MHz": 5.16, "highest_NQR_line_MHz": 1.38}}}, "ground_state": {"method": "r²SCAN", "program": "dft", "energy_above_hull_meV_per_atom": 0, "magnetic_order": "none"}, "notes_on_the_results": {"notes": ["By Löwdin's projections, Sb's p orbital along the axis of Vzz holds 0.62 electrons, and the two across it 0.62 each on average. These counts move charge from anions to cations, so they compare only between sites with like neighbours, and to about 0.03 electron. In our tests an imbalance of under 0.2 electron followed the gradient poorly.", "Where the asymmetry is near 1, Vzz's sign and axis say little."]}, "run_times": {"this_property": ["r²SCAN single point with electric field gradients (16 atoms, 192 k-points): 5 s on 16 vCPUs (AMD EPYC).", "r²SCAN single point (16 atoms, 192 k-points): 9 s on 16 vCPUs (AMD EPYC).", "Together these used 3.7 vCPU-minutes."]}}